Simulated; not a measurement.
{"formula": "Sr2In5Ga3", "space_group": "P-4m2", "property": "relaxed structure and formation energy", "method": {"name": "r²SCAN", "program": "dft", "known_error": "On alloys and other crystals with few anions or none in our tests, it missed measured formation enthalpies by 0.05 eV per atom and volumes by 1.5% on average. Its competing phases and elements may have used any of our builds. Put on one zero, their energies agreed within 0.13 meV per atom in nine of ten, but about one magnetic run in fifty ended in another state."}, "notes": ["A learned potential took the relaxation's first steps, and DFT finished it. No distortion of lower symmetry was looked for, except any that an order of spins or orbitals brings, so the crystal may be unstable against one.", "The hull is built from a list of measured and predicted phases of these elements, in the same method. Most of those were relaxed by a learned potential and then loosely by DFT, which in a few left the potential's cell as it was.", "The states at the Fermi level are averaged over about 0.1 eV.", "A label such as In1 counts that element's sites, in the structure's order.", "The formation energy is relative to fcc Sr (ferromagnetic in r²SCAN, unlike the real metal; the moments lower that metal by about 8 meV per Sr atom), tetragonal In and α-Ga.", "Our list of phases has no other structure of this formula, so none was compared."], "structure": {"cell": {"a": 4.75, "c": 11.53}, "sites": [["Sr", "2g", 0, 0.5, 0.2678], ["In", "1a", 0, 0, 0], ["In", "1b", 0.5, 0.5, 0], ["In", "1c", 0.5, 0.5, 0.5], ["In", "2g", 0, 0.5, 0.8489], ["Ga", "1d", 0, 0, 0.5], ["Ga", "2g", 0, 0.5, 0.6197]], "relaxed_in": "r²SCAN", "before_relaxation": {"source": "a calculated one from the Alexandria database", "space_group": "P-4m2", "cell": {"a": 4.779, "c": 11.792}, "sites": [["Sr", "2g", 0, 0.5, 0.2681], ["In", "1a", 0, 0, 0], ["In", "1b", 0.5, 0.5, 0], ["In", "1c", 0.5, 0.5, 0.5], ["In", "2g", 0, 0.5, 0.8476], ["Ga", "1d", 0, 0, 0.5], ["Ga", "2g", 0, 0.5, 0.6196]]}}, "values": {"formation_energy_eV_per_atom": -0.41, "energy_above_hull_meV_per_atom": 24, "cohesive_energy_eV_per_atom": 2.82, "band_gap_eV": 0.0, "states_at_fermi_level_per_eV_per_atom": 0.21, "unenhanced_sommerfeld_coefficient_mJ_per_K2_per_mol_of_atoms": 0.49, "density_g_per_cm3": 6.12, "volume_Å3_per_atom": 26.01, "magnetic_order": "none", "dimensions_of_bonding": 3, "is_polar": false, "nearest_neighbours_Å": {"In–Ga": 2.64, "Ga–Ga": 2.75, "In–In": 2.95, "Sr–In": 3.58}, "neighbours": {"Sr": "10 In (2 at 3.58, 4 at 3.62 and 4 at 3.89 Å) and 6 Ga (2 at 3.58 and 4 at 3.60 Å)", "In1 and In2": "8 In (4 at 2.95 and 4 at 3.36 Å) and 4 Sr at 3.89 Å [distorted cuboctahedron]", "In3": "8 Ga (4 at 2.75 and 4 at 3.36 Å) and 4 Sr at 3.58 Å [distorted cuboctahedron]", "In4": "1 Ga at 2.64 Å, 4 In at 2.95 Å and 4 Sr at 3.62 Å", "Ga1": "4 Ga at 2.75 Å, 4 In at 3.36 Å and 4 Sr at 3.58 Å [distorted cuboctahedron]", "Ga2": "3 In (1 at 2.64 and 2 at 2.75 Å), 2 Ga at 2.75 Å and 4 Sr at 3.60 Å"}, "lowest_mixture_of_other_formulas": [{"formula": "SrIn4", "space_group": "I4/mmm", "share_of_atoms": 0.625, "formation_energy_eV_per_atom": -0.407, "structure_is_from": "the Materials Project"}, {"formula": "SrGa4", "space_group": "I4/mmm", "share_of_atoms": 0.375, "formation_energy_eV_per_atom": -0.479, "structure_is_from": "the Materials Project"}], "energy_above_that_mixture_meV_per_atom": 24}, "notes_on_the_results": {"notes": ["No moments survive from a start with parallel spins.", "Its electrons could fill whole bands, but these overlap the next by at least 0.73 eV."]}, "run_times": {"relaxation_and_ground_state": ["The learned potential PET-MAD, first guess at the structure, which DFT may not use (10 atoms): 13 s on 4 vCPUs (AMD EPYC).", "r²SCAN single point, 4 runs (10 atoms): from 16 s (32 k-points, spin-polarised) to 31 s (384 k-points) on 4 vCPUs (AMD EPYC), summing to 80 s.", "r²SCAN relaxation, 2 runs (10 atoms): 14 s (144 k-points, 6 steps) and 16 s (384 k-points, 5 steps) on 16 vCPUs (AMD EPYC).", "r²SCAN single point with band energies (10 atoms, 196 k-points, bands at 101 k-points): 13 s on 16 vCPUs (AMD EPYC).", "Together these used 18 vCPU-minutes."]}}